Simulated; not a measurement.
{"step": "cyclo[CH2CH2CH2CH2CHCH]* → cyclo[CH2CH2CH2CHCHCH]* + H*", "face": "Ti₅Si₃(0001)", "about": "Part of a network of reactions for the thermal atomic layer deposition of Ti5Si3 on itself. The slab was cut from the crystal at rev-vdW-DF2's lattice (a = 7.444, c = 5.105 Å), and is 7.7 Å thick, with its lowest 53% of atoms held and Si and Ti outermost. In rev-vdW-DF2 it had the lowest surface energy of 13 endings of 3 low-index faces that aren't polar, each in its smallest cell, at chemical potentials midway between those of the film's equilibria with its two neighbouring solids. It's a magnet in rev-vdW-DF2, with up to 0.3 μB on an atom, and the learned potentials that proposed its structures take no spin. In rev-vdW-DF2's tests of this slab with Cl, CO and an adatom, a finer k-mesh than the energies' moved an energy of adsorption by up to 0.005 eV (0.2%), and more held layers by 0.08 eV (3.8%), where the percentages are of those energies' mean size. The moments lie in the slab's held underside, and the calculated crystal has none. They vary by a few μB a cell with the method and the k-mesh, at little cost in energy. r²SCAN+rVV10 would make the clean slab a stronger magnet, and 10 meV an atom lower than without spin, but that state isn't used.", "method": "Plane-wave PAW DFT in our DFT code. rev-vdW-DF2 made the structures and vibrations, from starts that learned potentials proposed, and r²SCAN+rVV10, optB88-vdW and RPBE are single points on those structures. optB88-vdW is close kin to rev-vdW-DF2, so their agreement shows little, and RPBE has no dispersion, so it binds large fragments too weakly. A star marks what is adsorbed. Each fragment is alone in its cell on a clean face, where a film that grows is crowded and rough. Energies are electronic, with no zero-point energy unless they say so. The slab is Ti54Si36, with its lowest 48 atoms held, in a cell of 1.44 nm² by 25 Å, with a dipole correction. Its k-mesh is 2×2 shifted for structures and 3×3 shifted for energies, which are extrapolated from a Gaussian smearing of 0.2 eV. Each energy had a search for lower electronic states. rev-vdW-DF2's also tested for a magnet, and the other methods have spin only where it found one. Wavenumbers are with the slab held still, so by the reduced mass the stretch of a bond to one of its atoms is too low, by up to about half where that atom is much the lighter. Reactants and products are each at their lowest found, and apart, from runs that aren't among those timed here. Free molecules and solids were relaxed in rev-vdW-DF2 too, in cells and meshes of their own, and each method has one cutoff for them and the slab. Atoms count as bonded within 1.22 times the sum of their covalent radii plus 0.1 Å, and hollows of different stacking aren't told apart.", "search": "The learned potential PET-MAD began 18 scans and 40 guesses with the bonds half made, and refined the lowest, which it also tried at 24 other places. Another learned potential climbed from 32 copies of the lowest tops. DFT tried 3 of the lowest paths, and a lower one may exist. Moves between sites and conformers are taken to be faster than the step. One calculator jumped between all these structures, which is the likely cause of any warning on its trajectory's energy.", "known_errors": ["Against 15 barriers of small molecules on Ru, Rh, Ir and NiAl, derived from measurements (three are those of functionals that match molecular beams, one of them RPBE), the mean absolute error was 0.41 eV (46% of the mean size) in rev-vdW-DF2, 0.50 (55%) in r²SCAN+rVV10, 0.35 (39%) in optB88-vdW and 0.16 (18%) in RPBE. On average rev-vdW-DF2 put the 7 from the gas 0.56 eV (77%) too low, the 5 splittings on the surface 0.29 eV (31%) too low and the 3 recombinations 0.28 eV (22%) too high. In rev-vdW-DF2, 29 differences between them of over 0.2 eV (0.87 on average) were 58% off, and 86% had the right sign. So rev-vdW-DF2 missed our pass mark (0.2 eV and 25%, with differences under 50% off and 85% right in sign). RPBE met it. Trends between faces are barely tested. No measured case had a halogen, a precursor or a large ligand, or was on Mo or a silicide.", "A random 162 steps were searched again on PET-MAD alone, about three times as hard and from another seed. In rev-vdW-DF2 its top was over 0.1 eV lower (about 14% of a typical barrier) in 24, and that much higher in 11. Only 10 of the lower ones were converged saddles that lead to the products, and those were at most 0.5 eV lower.", "As a test of the program alone, VASP made r²SCAN+rVV10 single points on the same structures for 1099 steps of smaller fragments without spin. Its barriers differed from our DFT code's by a mean 0.004 eV (0.6% of their mean size), and by at most 0.03."], "outcome": "The top is a saddle that was converged on DFT's forces, with a negative curvature along its mode. DFT relaxations from its two sides gave the structures before and after it. Those could stop at 0.05 eV/Å, so either may be a shelf and no true minimum.", "top_above_the_reactants_eV": {"rev-vdW-DF2": 0.59, "r²SCAN+rVV10": 0.64, "optB88-vdW": 0.61, "RPBE": 0.64, "range": "0.05 eV, 8% of their mean size (0.05 eV without RPBE)"}, "top_above_the_free_molecule_eV": {"rev-vdW-DF2": -1.3, "r²SCAN+rVV10": -1.34, "optB88-vdW": -1.16, "RPBE": 0.32, "range": "1.66 eV, 161% of their mean size (0.18 eV without RPBE)", "signs": "differ, but only by RPBE's"}, "reaction_energy_eV": {"rev-vdW-DF2": -0.89, "r²SCAN+rVV10": -0.97, "optB88-vdW": -0.94, "RPBE": -0.93, "range": "0.08 eV, 9% of their mean size (0.08 eV without RPBE)", "signs": "agree"}, "rates": {"about": "By transition-state theory, at kT/h over the highest in free energy of the top and the two sides, with no tunnelling, diffusion or count of equivalent paths. Where two fragments meet, a constant is per site, and is to be multiplied by both coverages. The adsorbate's atoms vibrate harmonically on a rigid slab, with imaginary modes and those under 50 cm⁻¹ raised to that, which understates the entropy of what is loosely bound.", "°C": [200, 300, 400], "forward": {"rev-vdW-DF2_zero_point_change_to_the_top_eV": -0.17, "rev-vdW-DF2_prefactor_over_the_top_at_300_°C_per_s": "9.8e+12", "log10_rate_constant_per_s": {"rev-vdW-DF2": [8.4, 9.3, 9.9], "r²SCAN+rVV10": [7.8, 8.8, 9.5], "optB88-vdW": [8.1, 9.0, 9.7], "RPBE": [7.8, 8.8, 9.5], "range": [0.6, 0.5, 0.4], "range_without_RPBE": [0.6, 0.5, 0.4]}}, "backward": {"rev-vdW-DF2_zero_point_change_to_the_top_eV": -0.05, "rev-vdW-DF2_prefactor_over_the_top_at_300_°C_per_s": "3.5e+12", "log10_rate_constant_per_s": {"rev-vdW-DF2": [-2.8, -0.1, 1.9], "r²SCAN+rVV10": [-4.1, -1.1, 0.9], "optB88-vdW": [-3.6, -0.7, 1.3], "RPBE": [-3.7, -0.8, 1.2], "range": [1.3, 1.0, 1.0], "range_without_RPBE": [1.3, 1.0, 1.0]}}, "from_the_gas": {"about": "Of an ideal gas that is trapped at every collision, and then either leaves or takes this step, on 15 sites a nm².", "collisions_per_site_and_s_at_10_Pa": [8900.0, 8100.0, 7500.0], "log10_chance_per_collision": {"rev-vdW-DF2": [0.0, 0.0, 0.0], "r²SCAN+rVV10": [0.0, 0.0, 0.0], "optB88-vdW": [0.0, 0.0, 0.0], "RPBE": [-7.1, -6.7, -6.4], "range": [7.1, 6.7, 6.4], "range_without_RPBE": [0.0, 0.0, 0.0]}}}, "in_rev-vdW-DF2": {"apart": {"cyclo[CH2CH2CH2CH2CHCH]*": "C to 3 Ti; H to 1 Ti (×3); C to 1 Si and 1 Ti; C to 1 Ti (×2)", "cyclo[CH2CH2CH2CHCHCH]*": "C to 1 Ti (×2); H to 1 Ti (×2); C to 3 Ti", "H*": "H to 3 Ti"}, "along_the_path": {"before": {"eV_against_the_top_on_the_structures_mesh": -0.54, "parting_C14–H15_Å": 1.15, "bonded": "C to 1 Ti (×3); C to 3 Ti; H to 1 Ti (×3)"}, "top": {"eV_against_the_top_on_the_structures_mesh": 0.0, "parting_C14–H15_Å": 1.73, "bonded": "C to 1 Ti (×3); C to 3 Ti; H to 1 Ti (×3)"}, "after": {"eV_against_the_top_on_the_structures_mesh": -0.23, "parting_C14–H15_Å": 2.54, "bonded": "C to 1 Ti (×2); C to 3 Ti; H to 1 Ti (×2); H to 1 Si and 2 Ti"}}, "at_the_top": {"bonds_to_the_slab_Å": {"C1–Ti(s)": [2.22], "C3–Ti(s)": [2.46, 2.46, 2.51], "H4–Ti(s)": [2.08], "C5–Ti(s)": [2.53], "H6–Ti(s)": [1.97], "C14–Ti(s)": [2.48], "H15–Ti(s)": [1.83]}, "own_bonds_Å": {"C1–C3": 1.48, "C3–C5": 1.55, "C5–C8": 1.53, "C8–C11": 1.53, "C1–C14": 1.41, "C11–C14": 1.52}, "bader_charge_e": -0.99, "bader_charges_e": {"C1": -0.21, "C3": -0.42, "C5": -0.01, "C8": 0.06, "C11": 0.04, "C14": -0.11}, "work_function_eV": {"clean": 4.54, "with_it": 3.99}, "d_band_centre_of_the_bonded_atoms_when_clean_eV": 0.95, "moment_of_the_cell_μB": {"clean": 2.07, "with_it": 2.98}, "largest_move_of_a_slab_atom_Å": 0.21, "wavenumbers_cm-1": "845i 94 98 146 178 234 246 345 365 473 491 540 585 668 704 788 798 853 877 916 957 1009 1032 1048 1098 1148 1160 1185 1214 1259 1294 1306 1316 1336 1387 1423 1430 1479 1520 2528 2633 2866 2933 2959 2973 2980 3039 3087", "structure_Å": "C1 0.00 0.00 2.09; H2 -0.28 1.02 2.34; C3 -1.03 -0.94 1.60; H4 -2.04 -0.48 1.79; C5 -1.01 -2.31 2.33; H6 -0.81 -3.24 1.70; H7 -2.01 -2.52 2.74; C8 0.05 -2.38 3.43; H9 0.13 -3.41 3.82; H10 -0.30 -1.74 4.27; C11 1.43 -1.87 2.98; H12 1.90 -2.62 2.31; H13 2.09 -1.79 3.86; C14 1.30 -0.49 2.35; H15 2.06 -0.92 0.87; H16 2.04 0.25 2.68; Ti(s) 0.69 -0.10 -0.02; Ti(s) -0.90 -2.64 -0.18; Ti(s) -2.45 -0.09 -0.21"}}, "notes": ["No barrier was sought between the gas and its adsorbed state."], "doubts": ["Some of these results are doubtful; see the notes after them."], "notes_on_the_results": {"doubts": ["cyclo[CH2CH2CH2CH2CHCH]* has no spin in r²SCAN+rVV10, which would make the slab a stronger magnet. Its energy includes rev-vdW-DF2's change with spin less the clean slab's, of -0.02 eV.", "cyclo[CH2CH2CH2CH2CHCH]* had the program's warning on its electronic state: unconfirmed state.", "cyclo[CH2CH2CH2CHCHCH]* has no spin in r²SCAN+rVV10, which would make the slab a stronger magnet. Its energy includes rev-vdW-DF2's change with spin less the clean slab's, of -0.04 eV.", "cyclo[CH2CH2CH2CHCHCH]* had the program's warning on its electronic state: unconfirmed state.", "H* has no spin in r²SCAN+rVV10, which would make the slab a stronger magnet. Its energy includes rev-vdW-DF2's change with spin less the clean slab's, of -0.03 eV.", "H* had the program's warning on its electronic state: changed order, unconfirmed state.", "The top has no spin in r²SCAN+rVV10, which would make the slab a stronger magnet. Its energy includes rev-vdW-DF2's change with spin less the clean slab's, of -0.02 eV.", "The top had the program's warning on its electronic state: unconfirmed state."]}, "run_times": ["a search for a fragment's poses with the learned potential PET-MAD (106 atoms): 1,122 s on 16 vCPUs (AMD EPYC).", "a search for a step's saddles with the learned potential PET-MAD (106 atoms): 1,163 s on 16 vCPUs (AMD EPYC).", "rev-vdW-DF2 search for a saddle and its ends in our DFT code, with the learned potential PET-MAD choosing the steps, 2 runs (106 atoms): 1,478 to 7,764 s each on 16 vCPUs (AMD EPYC, Intel Xeon).", "rev-vdW-DF2 relaxation of a slab in our DFT code (90 atoms): 360 s on 16 vCPUs (AMD EPYC).", "rev-vdW-DF2 single point on a slab in our DFT code, with a search for lower electronic states, 4 runs (90 to 106 atoms): 38 to 9,352 s each on 16 vCPUs (AMD EPYC, Intel Xeon).", "r²SCAN+rVV10 single point on a slab in our DFT code, with a search for lower electronic states, 2 runs (90 to 106 atoms): 334 to 345 s each on 16 vCPUs (AMD EPYC, Intel Xeon).", "optB88-vdW single point on a slab in our DFT code, with a search for lower electronic states (90 atoms): 889 s on 16 vCPUs (AMD EPYC).", "RPBE single point on a slab in our DFT code, with a search for lower electronic states (90 atoms): 1,175 s on 16 vCPUs (AMD EPYC).", "searches for saddles and their ends with a learned potential, and not DFT (106 atoms): 34 s on one shared H100.", "rev-vdW-DF2 single point on a slab in our DFT code, with a search for lower electronic states (106 atoms): 2,568 s on 32 vCPUs (Intel Xeon).", "optB88-vdW single point on a slab in our DFT code, with a search for lower electronic states (106 atoms): 463 s on 32 vCPUs (AMD EPYC).", "RPBE single point on a slab in our DFT code, with a search for lower electronic states (106 atoms): 1,230 s on 32 vCPUs (Intel Xeon).", "rev-vdW-DF2 force constants of an adsorbate by finite differences in our DFT code, 3 runs (106 atoms): 1,539 to 2,872 s each on 16 vCPUs (AMD EPYC, Intel Xeon)."]}